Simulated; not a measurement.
{"formula": "Y4C7", "space_group": "P2_1/c", "property": "core-level shift in X-ray photoemission", "of": {"line": "C 1s", "reference": "graphite, in space group 194"}, "method": {"name": "r²SCAN without spin–orbit coupling, with a core electron taken out of one atom in a supercell of 66 atoms, and the valence electrons relaxed (ΔSCF). Our own script subtracts the reference crystal's result", "program": "VASP 6.6.1", "known_error": "In our tests on 43 lines of metals it missed the measured shifts by 0.3 eV on average, and Pd's and Pt's in intermetallics were about 0.6 too high."}, "notes": ["The sites of C are numbered as the structure lists them, and a value without a site is the mean over its atoms.", "A positive shift is a higher binding energy than the reference's. The initial-state part is from the level's depth in the ground state, and the screening part is positive where the hole is screened less well than in the reference. Satellites, vibrations and surfaces are left out.", "The level's depth is from the crystal's own cell, and the screening part from two runs of the supercell with the same settings, with the hole and without. There the hole's atom is a species of its own, and the others may have softer PAW files.", "The reference was calculated at its measured structure."], "caution": "Some of these results are doubtful; see the notes after them.", "values": {"binding_energy_from_the_fermi_level_eV": 282.47, "binding_energy_shift_eV": -1.93, "initial_state_part_eV": -1.12, "screening_part_eV": -0.81, "binding_energy_from_the_fermi_level_by_site_eV": {"C1": 280.75, "C2": 282.21, "C3": 284.11, "C4": 281.95}, "binding_energy_shift_by_site_eV": {"C1": -3.65, "C2": -2.19, "C3": -0.29, "C4": -2.44}, "initial_state_part_by_site_eV": {"C1": -2.23, "C2": -1.28, "C3": 0.03, "C4": -1.56}, "screening_part_by_site_eV": {"C1": -1.42, "C2": -0.91, "C3": -0.31, "C4": -0.88}, "counted_from": "the Fermi level", "reference_counted_from": "the Fermi level"}, "structure": {"cell": {"a": 3.713, "b": 13.709, "c": 6.472, "beta": 104.62}, "sites": [["Y", "4e", 0.0544, 0.1632, 0.1604], ["Y", "4e", 0.3676, 0.0553, 0.7397], ["C", "2a", 0, 0, 0], ["C", "4e", 0.2665, 0.6048, 0.0495], ["C", "4e", 0.3803, 0.6964, 0.0472], ["C", "4e", 0.4676, 0.2162, 0.9239]], "relaxed_in": "r²SCAN", "starting_structure": "a calculated one from the Materials Project"}, "ground_state": {"method": "r²SCAN", "program": "our DFT code", "energy_above_hull_meV_per_atom": 0, "magnetic_order": "none"}, "notes_on_the_results": {"notes": ["The crystal has too few states at the Fermi level to take the hole's electron, so the supercell is left charged, with no correction for that. The energies may be too low by 0.1 to 0.3 eV.", "The remaining notes are on the crystal's structure and ground state.", "The ground state's bands, in r²SCAN, touch or overlap only slightly, and that functional can close a real gap."]}, "run_times": {"this_property": ["VASP, r²SCAN ground state with its core levels, 2 runs: 23 s (4 atoms, 7,290 k-points) and 6.0 min (22 atoms, 288 k-points) on 16 vCPUs.", "VASP, r²SCAN ΔSCF core-level binding energy from a ground state and a core-hole run, 9 runs: from 6.3 min (96 atoms, 48 k-points) to 14 min (66 atoms, 36 k-points) on 16 vCPUs, summing to 1.7 h.", "Together these used 29 vCPU-hours.", "Its runs, timed or not, include those on its reference."]}}